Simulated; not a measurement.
{"formula": "Ti4AlAsN2", "space_group": "P-6m2", "property": "electric field gradients and quadrupole couplings", "method": {"name": "r²SCAN", "program": "dft", "known_error": "In our tests on 74 crystals, 83 quadrupole couplings of various elements lay typically 10% from the measured ones, and within 25% four times in five, though small ones can be far off."}, "notes": ["The gradients are for atoms at rest. Vzz is the tensor's principal value of largest size. A coupling is the size of eQVzz/h, for the isotope's tabulated quadrupole moment Q (Stone, IAEA, INDC(NDS)-0833, 2021). A site's number counts its element's sites in the structure's order."], "caution": "Some of these results are doubtful; see the notes after them.", "values": {"sites": {"Ti1": {"Vzz_1e21_V_per_m2": 0.06, "asymmetry": 0.0, "isotope": "49Ti", "quadrupole_coupling_size_MHz": 0.334, "highest_NQR_line_MHz": 0.072}, "Ti2": {"Vzz_1e21_V_per_m2": 1.31, "asymmetry": 0.0, "isotope": "49Ti", "quadrupole_coupling_size_MHz": 7.82, "highest_NQR_line_MHz": 1.68}, "Al": {"Vzz_1e21_V_per_m2": -4.48, "asymmetry": 0.0, "isotope": "27Al", "quadrupole_coupling_size_MHz": 15.9, "highest_NQR_line_MHz": 4.77}, "As": {"Vzz_1e21_V_per_m2": -8.3, "asymmetry": 0.0, "Vzz_axis": "along c", "isotope": "75As", "quadrupole_coupling_size_MHz": 62.4, "highest_NQR_line_MHz": 31.2}, "N": {"Vzz_1e21_V_per_m2": -0.08, "asymmetry": 0.0, "isotope": "14N", "quadrupole_coupling_size_MHz": 0.042, "highest_NQR_line_MHz": 0.031}}}, "structure": {"cell": {"a": 3.085, "c": 12.613}, "sites": [["Ti", "2g", 0, 0, 0.3534], ["Ti", "2h", "1/3", "2/3", 0.1755], ["Al", "1a", 0, 0, 0], ["As", "1d", "1/3", "2/3", 0.5], ["N", "2i", "2/3", "1/3", 0.2629]], "relaxed_in": "r²SCAN", "starting_structure": "a calculated one from the Open Quantum Materials Database"}, "ground_state": {"method": "r²SCAN", "program": "dft", "energy_above_hull_meV_per_atom": 77, "magnetic_order": "none"}, "notes_on_the_results": {"notes": ["By Löwdin's projections, As's p orbital along the axis of Vzz holds 1.38 electrons, and the two across it 1.22 each on average. These counts move charge from anions to cations, so they compare only between sites with like neighbours, and to about 0.03 electron. In our tests an imbalance of under 0.2 electron followed the gradient poorly.", "At Ti1, Ti2, Al and N, a coarser mesh of k-points may change the gradient by up to a quarter, or by 0.04 × 10²¹ V/m² where it is small."]}, "run_times": {"this_property": ["r²SCAN single point with electric field gradients (8 atoms, 4,732 k-points): 12 s on 16 vCPUs (AMD EPYC).", "r²SCAN single point with electric field gradients (8 atoms, 2,205 k-points): 30 s on 4 vCPUs (Intel Xeon).", "r²SCAN single point (8 atoms, 1,024 k-points): 14 s on 4 vCPUs (AMD EPYC).", "Together these used 6.1 vCPU-minutes."]}}